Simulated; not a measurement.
{"material": "amorphous SiO₂/largely crystalline HfO₂ with an oxide layer of 75% Ti and 25% Y", "family": "dipole layers between amorphous silica and largely crystalline hafnia", "design": {"dopant": "Ti", "codopant": "Y", "share": 25}, "added_cations_1e14_per_cm2": {"Ti": 5.44, "Y": 1.81}, "method": "Learned potentials made this structure. NEP89 quenched the two films, and PET-MAD relaxed them, and then, with every mass set to 25 u, melted the middle of the stack at 5000 K, held it at 3200 K for 4.5 ps, cooled it to 1400 K in 9 ps and then to 100 K, and relaxed it. r²SCAN at 500 eV (PAW, Γ point, dipole correction) then relaxed it for up to 12 steps, towards 0.12 eV/Å. Atoms tagged 0 stayed where the potentials put them, and those tagged 2 moved as one body. The undoped stacks' and crystalline oxides' values were calculated beforehand in the DFT code, with the same PAW files. A threshold shift is the vacuum step of a blank, which is the same stack with a layer of HfO₂, less this stack's.", "check_against_measurements": "This method missed its check: for six elements, differences between mean shifts were 0.32 V off, where 0.25 was allowed and predicting no change gives 0.44. That supports a large change's direction, and not its size. The other quantities are unchecked. Measured with Ti alone, in other stacks: about +0.25 V for 1 nm of its oxide (Maeng et al., Applied Physics Letters 96, 082905, 2010). Measured with Y alone, in other stacks: −0.14 V for 0.1 nm of its oxide, and −0.22 V for 0.7 nm (Zheng et al., IEEE Transactions on Electron Devices, 2022).", "limits": "There is no silicon channel, gate metal or fixed charge, and the layer was put at the interface by hand. The potentials have no explicit long-range electrostatics. PET-MAD's energies favour large dipoles more than r²SCAN's do, so it probably exaggerates differences between layers. The slab's free faces can set its gap. The melt's height is fixed by an assumed volume for each oxide, which the added thickness mostly repeats.", "note": "This is one small glass. Its step scatters from glass to glass by 0.6 to 1.2 V, depending on the layer, so only the mean of many is a prediction. A state's shares are as the DFT code divides it among the atoms, and another division would give other shares.", "zero_of_the_shifts": "The blank only adds HfO₂ to HfO₂, which should shift nothing, yet its vacuum step lies 0.26 ± 0.05 V from that of the stack with no layer, for an unknown cause. So the zero of these shifts is unsure by about that much, and those from the blank were mostly more negative than the measured ones. This layer's mean shift is negative from the blank and positive from the stack with no layer, so the calculation doesn't show which way it moves a threshold.", "threshold_shift_of_all_cells_V": {"mean": -0.105, "standard_error": 0.063, "cells": 127, "mean_from_the_stack_with_no_layer": 0.158}, "r2SCAN": {"vacuum_step_hafnia_less_silica_eV": -1.547, "slab_gap_eV": 3.146, "highest_filled_state_shares": {"Si": 0.03, "O": 0.95, "Hf": 0.01, "Ti": 0.0, "Y": 0.01}, "lowest_empty_state_shares": {"Si": 0.0, "O": 0.21, "Hf": 0.02, "Ti": 0.76, "Y": 0.0}, "threshold_shift_V": -0.535, "largest_force_left_eV_per_angstrom": 0.064, "dopants": {"Ti": {"effective_coordination_number": 4.12, "oxygen_bond_angstrom": 1.86, "share_of_its_oxygens_on_Si": 0.32, "share_of_its_oxygens_on_Hf": 0.64}, "Y": {"effective_coordination_number": 4.64, "oxygen_bond_angstrom": 2.193, "share_of_its_oxygens_on_Si": 0.64, "share_of_its_oxygens_on_Hf": 0.36}}, "Si_O_Si_bridges": 40, "oxygens_on_one_Si": 16, "O_O_bonds": 0}, "structure_from_the_learned_potentials": {"cell_angstrom": [10.5, 10.5, 29.0], "elements": "Si Si Si O O Si O Si O O O O O Si O Si O Si O O O Si O O Si O O O O O Si Si Si O Si Si O Si O O O O Si O Si O O O O O Si Si O O O Si Si O O O Si O O Si O O O O O O O O Hf O O O Hf O O O O O O O O O O O Hf Hf O O O O Hf O Hf Hf Hf Hf Hf O O O O Hf O Hf O Hf Hf O O O O Hf O O Hf O Hf Hf Hf O O Hf Hf O Hf Hf O O O O Hf O O O O O O O O O O Ti O Ti Ti Ti O O O O O O Ti Ti Y O O Y O O O O O", "tags": "10000010011110101010001000001111110011000001101000111111111011110110100012221221221222211111122111212121121212221121112221122111221221211122122111111111111111111111111", "positions_angstrom": [[3.873, 7.063, 14.081], [4.351, 6.326, 8.821], [2.448, 8.462, 7.972], [2.838, 4.144, 6.132], [7.627, 9.33, 5.274], [5.653, 1.527, 7.721], [5.133, 0.778, 9.037], [7.677, 0.293, 5.968], [6.146, 0.677, 6.402], [0.564, 4.861, 12.654], [2.594, 6.07, 13.73], [3.926, 6.222, 10.348], [5.198, 6.127, 14.147], [7.079, 5.138, 6.074], [5.639, 4.1, 12.379], [1.261, 4.443, 6.382], [1.998, 3.925, 10.273], [0.442, 7.311, 6.323], [3.938, 9.862, 10.897], [1.574, 8.473, 6.588], [0.241, 3.421, 5.58], [9.214, 2.897, 5.897], [8.374, 4.774, 12.345], [8.537, 1.519, 5.238], [8.112, 7.9, 5.904], [5.745, 7.101, 8.662], [7.882, 7.853, 7.525], [10.353, 6.924, 7.773], [9.976, 3.848, 10.424], [9.866, 0.08, 11.998], [0.149, 7.558, 9.281], [9.073, 10.08, 10.64], [7.756, 7.729, 11.307], [0.468, 6.159, 10.062], [7.291, 6.694, 8.514], [4.309, 4.074, 6.81], [7.623, 9.345, 10.989], [0.186, 1.279, 12.753], [3.362, 9.729, 8.32], [4.557, 2.524, 7.123], [8.149, 4.062, 5.513], [8.451, 0.153, 7.386], [8.473, 1.536, 8.255], [9.765, 8.763, 9.932], [3.734, 0.18, 9.528], [7.405, 5.312, 7.666], [1.529, 8.374, 9.272], [3.285, 7.091, 7.886], [7.002, 2.208, 8.324], [9.685, 7.836, 5.47], [3.643, 9.532, 12.44], [9.76, 4.016, 12.055], [8.051, 6.813, 9.944], [0.109, 9.341, 17.836], [9.692, 2.595, 12.863], [5.542, 2.82, 13.435], [2.439, 2.379, 10.747], [8.96, 0.921, 9.708], [1.356, 1.88, 11.821], [4.376, 4.826, 8.245], [1.005, 5.635, 14.047], [1.102, 4.648, 15.261], [3.845, 2.726, 11.357], [0.666, 4.61, 9.588], [0.984, 4.418, 8.001], [2.54, 1.285, 9.572], [2.28, 10.144, 13.01], [9.368, 2.627, 7.495], [0.007, 8.267, 20.099], [7.318, 6.586, 5.34], [1.026, 5.926, 5.744], [5.529, 4.662, 5.885], [6.22, 9.74, 19.6], [3.794, 6.438, 21.94], [6.281, 1.192, 23.699], [3.794, 9.937, 21.941], [6.254, 7.037, 15.904], [6.324, 6.438, 21.742], [1.077, 6.434, 21.763], [5.058, 4.714, 20.099], [6.28, 4.689, 23.696], [3.482, 1.184, 23.76], [4.915, 9.947, 18.083], [8.721, 8.186, 23.762], [1.036, 4.684, 23.719], [6.281, 8.194, 23.692], [9.051, 2.931, 21.948], [6.913, 8.75, 14.727], [6.271, 0.125, 14.693], [3.048, 0.803, 14.584], [5.001, 8.185, 20.168], [2.329, 4.887, 19.708], [7.736, 6.233, 14.54], [6.323, 9.945, 21.738], [2.333, 6.435, 23.342], [4.033, 2.491, 13.956], [1.102, 6.378, 19.617], [9.165, 4.423, 18.474], [10.168, 1.183, 22.242], [6.21, 3.106, 19.608], [7.574, 9.936, 23.327], [3.146, 2.284, 19.215], [1.078, 9.936, 21.762], [4.668, 0.522, 15.839], [4.061, 7.772, 15.53], [2.333, 2.934, 23.342], [9.989, 6.305, 18.274], [10.166, 4.683, 22.245], [5.248, 7.295, 17.739], [7.574, 6.436, 23.329], [2.333, 9.935, 23.343], [9.05, 9.934, 21.946], [2.5, 10.189, 18.661], [8.638, 3.54, 16.645], [6.326, 2.934, 21.74], [1.486, 3.125, 19.704], [0.749, 1.119, 14.327], [5.551, 1.175, 20.026], [7.574, 2.932, 23.328], [3.481, 8.185, 23.759], [4.912, 4.688, 22.223], [3.488, 8.573, 17.426], [5.98, 6.464, 19.498], [1.078, 2.929, 21.76], [3.796, 2.936, 21.944], [8.999, 8.136, 18.325], [3.922, 1.294, 17.742], [0.042, 6.867, 14.394], [4.911, 8.189, 22.221], [4.914, 1.187, 22.222], [9.983, 1.028, 16.81], [1.037, 8.187, 23.72], [8.72, 4.682, 23.76], [2.342, 7.439, 18.483], [10.167, 8.185, 22.244], [8.023, 7.581, 16.76], [7.472, 7.922, 19.602], [0.398, 3.369, 18.059], [1.038, 1.187, 23.719], [8.724, 1.182, 23.761], [2.473, 1.792, 16.382], [9.051, 6.435, 21.95], [3.48, 4.687, 23.757], [7.421, 4.946, 19.329], [0.292, 1.088, 19.972], [6.77, 3.52, 16.349], [6.38, 3.665, 14.611], [8.361, 1.236, 17.574], [8.922, 7.715, 14.318], [0.415, 10.036, 16.104], [7.936, 10.162, 18.449], [6.416, 5.185, 16.772], [6.491, 1.528, 13.269], [8.086, 2.484, 18.96], [5.524, 2.717, 17.68], [8.878, 7.752, 12.507], [0.971, 9.972, 19.58], [6.84, 5.458, 13.067], [0.485, 2.825, 15.959], [7.259, 1.286, 16.146], [6.529, 6.896, 11.974], [3.589, 4.832, 11.804], [9.712, 9.242, 15.114], [3.845, 7.953, 12.739], [4.641, 10.248, 13.5], [2.215, 9.603, 15.961], [10.284, 4.618, 20.188]]}, "structure_after_r2SCAN": {"cell_angstrom": [10.5, 10.5, 29.0], "elements": "Si Si Si O O Si O Si O O O O O Si O Si O Si O O O Si O O Si O O O O O Si Si Si O Si Si O Si O O O O Si O Si O O O O O Si Si O O O Si Si O O O Si O O Si O O O O O O O O Hf O O O Hf O O O O O O O O O O O Hf Hf O O O O Hf O Hf Hf Hf Hf Hf O O O O Hf O Hf O Hf Hf O O O O Hf O O Hf O Hf Hf Hf O O Hf Hf O Hf Hf O O O O Hf O O O O O O O O O O Ti O Ti Ti Ti O O O O O O Ti Ti Y O O Y O O O O O", "tags": "10000010011110101010001000001111110011000001101000111111111011110110100012221221221222211111122111212121121212221121112221122111221221211122122111111111111111111111111", "positions_angstrom": [[3.64, 7.053, 13.981], [4.351, 6.326, 8.821], [2.448, 8.462, 7.972], [2.838, 4.144, 6.132], [7.627, 9.33, 5.274], [5.653, 1.527, 7.721], [5.094, 0.825, 9.048], [7.677, 0.293, 5.968], [6.146, 0.677, 6.402], [0.321, 4.848, 12.654], [2.365, 6.06, 13.635], [3.884, 6.218, 10.335], [4.962, 6.115, 14.003], [7.079, 5.138, 6.074], [5.472, 4.091, 12.254], [1.261, 4.443, 6.382], [1.89, 3.914, 10.28], [0.442, 7.311, 6.323], [3.862, 9.897, 10.869], [1.574, 8.473, 6.588], [0.241, 3.421, 5.58], [9.214, 2.897, 5.897], [8.176, 4.745, 12.231], [8.537, 1.519, 5.238], [8.112, 7.9, 5.904], [5.745, 7.101, 8.662], [7.882, 7.853, 7.525], [10.353, 6.924, 7.773], [9.858, 3.864, 10.352], [9.728, 0.027, 11.991], [0.139, 7.56, 9.278], [9.0, 10.051, 10.596], [7.644, 7.719, 11.27], [0.426, 6.16, 10.066], [7.291, 6.694, 8.514], [4.309, 4.074, 6.81], [7.541, 9.319, 10.883], [0.02, 1.268, 12.679], [3.362, 9.729, 8.32], [4.557, 2.524, 7.123], [8.149, 4.062, 5.513], [8.451, 0.153, 7.386], [8.473, 1.536, 8.255], [9.748, 8.768, 9.901], [3.687, 0.219, 9.504], [7.405, 5.312, 7.666], [1.529, 8.359, 9.273], [3.285, 7.091, 7.886], [7.002, 2.208, 8.324], [9.685, 7.836, 5.47], [3.458, 9.535, 12.372], [9.572, 3.999, 11.975], [8.042, 6.791, 9.944], [-0.095, 9.378, 17.698], [9.501, 2.568, 12.762], [5.368, 2.811, 13.306], [2.309, 2.351, 10.711], [8.945, 0.921, 9.703], [1.168, 1.871, 11.725], [4.376, 4.826, 8.245], [0.793, 5.65, 14.012], [0.913, 4.717, 15.266], [3.699, 2.675, 11.362], [0.587, 4.618, 9.566], [0.984, 4.418, 8.001], [2.455, 1.286, 9.516], [2.099, 10.186, 12.902], [9.368, 2.627, 7.495], [-0.216, 8.315, 19.96], [7.318, 6.586, 5.34], [1.026, 5.926, 5.744], [5.529, 4.662, 5.885], [6.028, 9.775, 19.474], [3.589, 6.484, 21.804], [6.076, 1.238, 23.564], [3.589, 9.984, 21.806], [6.017, 7.045, 15.778], [6.119, 6.485, 21.607], [0.872, 6.48, 21.628], [4.857, 4.754, 19.967], [6.076, 4.736, 23.561], [3.277, 1.231, 23.624], [4.719, 9.973, 17.99], [8.516, 8.232, 23.627], [0.831, 4.731, 23.584], [6.076, 8.241, 23.557], [8.846, 2.978, 21.812], [6.671, 8.755, 14.649], [6.072, 0.135, 14.612], [2.871, 0.812, 14.509], [4.805, 8.23, 20.037], [2.105, 4.931, 19.573], [7.511, 6.224, 14.448], [6.118, 9.992, 21.603], [2.128, 6.482, 23.207], [3.884, 2.507, 13.915], [0.886, 6.422, 19.483], [8.962, 4.482, 18.32], [9.964, 1.229, 22.107], [6.014, 3.156, 19.473], [7.369, 9.983, 23.192], [2.93, 2.321, 19.107], [0.873, 9.983, 21.626], [4.476, 0.521, 15.773], [3.829, 7.75, 15.431], [2.128, 2.98, 23.207], [9.789, 6.354, 18.126], [9.961, 4.729, 22.11], [5.053, 7.343, 17.617], [7.369, 6.482, 23.194], [2.128, 9.982, 23.208], [8.845, 9.98, 21.81], [2.297, 10.225, 18.526], [8.422, 3.601, 16.504], [6.121, 2.981, 21.604], [1.275, 3.174, 19.574], [0.576, 1.131, 14.251], [5.345, 1.217, 19.886], [7.369, 2.979, 23.193], [3.276, 8.232, 23.623], [4.707, 4.734, 22.088], [3.288, 8.604, 17.317], [5.776, 6.502, 19.373], [0.873, 2.976, 21.625], [3.592, 2.983, 21.808], [8.797, 8.178, 18.171], [3.737, 1.325, 17.656], [-0.15, 6.896, 14.38], [4.706, 8.236, 22.086], [4.708, 1.234, 22.087], [9.778, 1.067, 16.679], [0.832, 8.233, 23.584], [8.515, 4.729, 23.625], [2.124, 7.489, 18.366], [9.962, 8.232, 22.109], [7.844, 7.586, 16.591], [7.276, 7.951, 19.444], [0.172, 3.387, 17.936], [0.832, 1.233, 23.584], [8.518, 1.228, 23.626], [2.284, 1.814, 16.284], [8.846, 6.481, 21.815], [3.275, 4.733, 23.622], [7.212, 4.988, 19.168], [0.079, 1.118, 19.836], [6.566, 3.546, 16.212], [6.248, 3.679, 14.449], [8.163, 1.267, 17.46], [8.716, 7.707, 14.317], [0.215, 10.075, 15.968], [7.749, 10.19, 18.321], [6.162, 5.201, 16.636], [6.29, 1.5, 13.151], [7.887, 2.526, 18.824], [5.324, 2.751, 17.565], [8.716, 7.752, 12.502], [0.758, 10.008, 19.44], [6.66, 5.45, 12.96], [0.328, 2.846, 15.859], [7.05, 1.327, 16.04], [6.378, 6.908, 11.877], [3.441, 4.833, 11.76], [9.465, 9.3, 15.021], [3.593, 7.952, 12.651], [4.439, 10.209, 13.472], [2.016, 9.626, 15.849], [10.058, 4.666, 20.048]]}, "run_times": ["melt and quench of 2 cells with the learned potential PET-MAD, 64 runs (167 atoms): 3,027 to 7,310 s each on 4 vCPUs (AMD EPYC, Intel Xeon).", "r²SCAN relaxation, 128 runs (167 atoms): 113 to 884 s each on 16 vCPUs (AMD EPYC, Intel Xeon).", "HSE06 single point, 4 runs (167 atoms): 478 to 940 s each on 16 vCPUs (AMD EPYC, Intel Xeon)."]}